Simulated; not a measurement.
{"formula": "RuSi", "space_group": "P2_13", "property": "infrared spectrum", "method": {"name": "r²SCAN, from the harmonic vibrations at Γ and the Born charges", "program": "dft", "known_error": "In our tests of r²SCAN on 200 measured infrared and Raman lines of 41 crystals, half of the frequencies were within 1.6% and nine in ten within 7%, soft ones worst, but no intensity was compared with a measurement."}, "notes": ["By symmetry, the optical modes are 2A + 2E, seen in Raman spectra alone; and 5T, seen in both Raman and infrared spectra.", "The lines are at their harmonic, transverse frequencies. Stability away from Γ wasn't calculated. Intensities are areas, averaged over directions and for a mole of the formula as it's written. A relative one has the largest as 100, and is null where symmetry forbids the line. Only the main shares of the kinetic energy are given. A line with no motion named may still stretch bonds.", "The remaining notes are on the crystal's structure and ground state.", "In an intermetallic compound, boride, carbide or silicide of a transition metal, the gap in r²SCAN can be too wide as well as too narrow."], "caution": "Some of these results are doubtful; see the notes after them.", "structure": {"cell": {"a": 4.705}, "sites": [["Ru", "4a", 0.1205, 0.1205, 0.1205], ["Si", "4a", 0.4123, 0.4123, 0.4123]], "relaxed_in": "r²SCAN", "starting_structure": "a calculated one from the Materials Project"}, "values": {"infrared_active_lines": 5, "strongest_line_cm-1": 318, "its_intensity_km_per_mol": 884, "total_intensity_km_per_mol": 2502, "highest_polar_longitudinal_frequency_cm-1": 466, "lines": [{"frequency_cm-1": 166, "symmetry": "A", "relative_intensity": null, "raman_active": true, "kinetic_energy": "Ru 99%"}, {"frequency_cm-1": 175, "symmetry": "E", "relative_intensity": null, "raman_active": true, "kinetic_energy": "Ru 69%, Si 31%"}, {"frequency_cm-1": 202, "symmetry": "T", "relative_intensity": 13, "raman_active": true, "kinetic_energy": "Ru 76%, Si 24%"}, {"frequency_cm-1": 263, "symmetry": "T", "relative_intensity": 0, "raman_active": true, "kinetic_energy": "Ru 78%, Si 22%"}, {"frequency_cm-1": 305, "symmetry": "E", "relative_intensity": null, "raman_active": true, "kinetic_energy": "Si 69%, Ru 31%", "motion": "stretches Ru–Si"}, {"frequency_cm-1": 306, "symmetry": "T", "relative_intensity": 86, "raman_active": true, "kinetic_energy": "Si 67%, Ru 33%", "motion": "stretches Ru–Si"}, {"frequency_cm-1": 318, "symmetry": "T", "relative_intensity": 100, "raman_active": true, "kinetic_energy": "Si 76%, Ru 24%", "motion": "stretches Ru–Si"}, {"frequency_cm-1": 406, "symmetry": "A", "relative_intensity": null, "raman_active": true, "kinetic_energy": "Si 99%", "motion": "stretches Ru–Si"}, {"frequency_cm-1": 446, "symmetry": "T", "relative_intensity": 83, "raman_active": true, "kinetic_energy": "Si 90%", "motion": "stretches Ru–Si"}]}, "ground_state": {"method": "r²SCAN", "program": "dft", "energy_above_hull_meV_per_atom": 0, "magnetic_order": "none"}, "notes_on_the_results": {"notes": ["The second strongest line, at 306 cm⁻¹, is 86% as strong as the strongest, so a small error could make them change places.", "The Born charges, as means over directions and each element's atoms, are −4.31 for Ru and 4.31 for Si. A flat surface's strongest phonon polariton, at which the permittivity is −1, lies at 466 cm⁻¹."]}, "run_times": {"this_property": ["r²SCAN DFPT Γ-point phonons, permittivity and Born charges with their ground state (8 atoms, 432 k-points, 432-point k-mesh for the field's response in a reduced basis): 4.0 min on 16 vCPUs (Intel Xeon)."]}}